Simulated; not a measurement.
{"formula": "Li2TcO3", "space_group": "C2/c", "property": "relaxed structure and formation energy", "method": {"name": "r²SCAN", "program": "dft", "known_error": "On oxides and halides in our tests, it missed measured formation enthalpies by 0.07 eV per atom and volumes by 1% on average. Its competing phases and elements may have used any of our builds. Put on one zero, their energies agreed within 0.13 meV per atom in nine of ten, but about one magnetic run in fifty ended in another state."}, "notes": ["A learned potential took the relaxation's first steps, and DFT finished it. No distortion of lower symmetry was looked for, except any that an order of spins or orbitals brings, so the crystal may be unstable against one.", "The hull is built from a list of measured and predicted phases of these elements, in the same method. Most of those were relaxed by a learned potential and then loosely by DFT, which in a few left the potential's cell as it was.", "In our tests the cohesive energies of 22 transition metals missed by 0.4 eV per atom on average, and a compound carries its elements' errors in proportion.", "The density takes Tc's mass number as 98.", "A label such as Li1 counts that element's sites, in the structure's order.", "The formation energy is relative to bcc Li, hcp Tc and O₂ molecules.", "The relaxed crystal is itself among the listed phases, one from the Materials Project.", "Technetium has no stable isotope, so this crystal is radioactive.", "Its gap is called direct or indirect in the zone of the magnetic cell, which is twice as large as the crystal's primitive cell and folds its bands.", "r²SCAN can choose the wrong magnetic order, or give one to a crystal that really has none."], "caution": "Some of these results are doubtful; see the notes after them.", "structure": {"cell": {"a": 5.153, "b": 8.43, "c": 9.939, "beta": 99.67}, "sites": [["Li", "4c", 0.25, 0.25, 0], ["Li", "4e", 0, 0.584, 0.25], ["Li", "8f", 0.2295, 0.4182, 0.4949], ["Tc", "4e", 0, 0.2323, 0.25], ["Tc", "4e", 0, 0.9335, 0.25], ["O", "8f", 0.1247, 0.0836, 0.1193], ["O", "8f", 0.1369, 0.4107, 0.1373], ["O", "8f", 0.1386, 0.244, 0.6379]], "relaxed_in": "r²SCAN", "before_relaxation": {"source": "a calculated one from the Materials Project", "space_group": "C2/c", "cell": {"a": 5.128, "b": 8.432, "c": 9.929, "beta": 99.83}, "sites": [["Li", "4c", 0.25, 0.25, 0], ["Li", "4e", 0, 0.5835, 0.25], ["Li", "8f", 0.2309, 0.4193, 0.4962], ["Tc", "4e", 0, 0.2332, 0.25], ["Tc", "4e", 0, 0.9319, 0.25], ["O", "8f", 0.1252, 0.0832, 0.1199], ["O", "8f", 0.1351, 0.4109, 0.1363], ["O", "8f", 0.1365, 0.2448, 0.6367]]}}, "values": {"formation_energy_eV_per_atom": -2.007, "energy_above_hull_meV_per_atom": 10, "cohesive_energy_eV_per_atom": 5.0, "band_gap_eV": 1.74, "gap_is_direct": false, "least_direct_gap_eV": 1.8, "density_g_per_cm3": 4.99, "volume_Å3_per_atom": 8.87, "magnetic_order": "antiferromagnetic", "kind_of_order_is_decided_in_this_method": true, "net_moment_μB_per_formula_unit": 0.0, "dimensions_of_bonding": 3, "is_polar": false, "nearest_neighbours_Å": {"Tc–O": 1.99, "Li–O": 2.01}, "neighbours": {"Li1 and Li3": "6 O at 2.01 to 2.23 Å [LiO₆ octahedron, uneven bonds, angles 84 to 99°]", "Li2": "6 O (2 at 2.03, 2 at 2.04 and 2 at 2.14 Å) [LiO₆ octahedron]", "Tc1 and Tc2": "6 O at 1.99 to 2.07 Å and 1 Tc at 2.52 Å [TcO₆ octahedron, angles 82 to 102°]", "O1, O2 and O3": "2 Tc at 1.99 to 2.07 Å and 4 Li at 2.01 to 2.23 Å"}, "shortest_distances_of_other_pairs_Å": {"Li–Li": 2.75, "Li–Tc": 2.86}, "lowest_mixture_of_other_formulas": [{"formula": "Li3TcO4", "space_group": "Pmmn", "share_of_atoms": 0.809, "formation_energy_eV_per_atom": -2.018, "structure_is_from": "OQMD"}, {"formula": "Li5Tc7O16", "space_group": "Pmn2_1", "share_of_atoms": 0.167, "formation_energy_eV_per_atom": -1.823, "structure_is_by_analogy": true}, {"formula": "Tc", "share_of_atoms": 0.024}], "energy_above_that_mixture_meV_per_atom": -70}, "notes_on_the_results": {"notes": ["Through their 6 O, Li1 and Li3 each share edges with 8 Li and 4 Tc, and corners with 2 Li (Li–O–Li 172 to 177°) and 4 Tc. Through its 6 O, Li2 shares edges with 6 Li and 6 Tc, and corners with 6 Li (Li–O–Li 172 to 177°). Through its 6 O, each Tc shares edges with 9 Li and 3 Tc, and corners with 6 Li.", "The crystal lies 10 meV per atom above another structure of this formula, one from our own calculations in space group C2/m. That structure has a formation energy of −2.017 eV per atom and 8.7 Å³ per atom, and is listed with 12 atoms in its primitive cell. On its own mesh of k-points, that structure's gap is 1.5 eV in r²SCAN (a full calculation may find another magnetic order, and a gap that differs by about 1 eV).", "Without a U, the gap in r²SCAN of a compound with moments on an open d shell can be several times too narrow."]}, "run_times": {"relaxation_and_ground_state": ["The learned potential PET-MAD, first guess at the structure, which DFT may not use (24 atoms): 17 s on 4 vCPUs (AMD EPYC).", "r²SCAN single point, 11 runs (spin-polarised): from 4 s (24 atoms, 42 k-points) to 20 s (48 atoms, 96 k-points) on 16 vCPUs, summing to 2.3 min.", "r²SCAN single point, 32 runs: from 8 s (24 atoms, 54 k-points, light settings) to 1.8 min (48 atoms, 36 k-points, spin-polarised, light settings) on 4 vCPUs, summing to 20 min.", "r²SCAN single point, 4 runs (spin-polarised): from 3 s (24 atoms, 192 k-points) to 4 s (48 atoms, 48 k-points, light settings) on one H100 GPU, summing to 13 s.", "r²SCAN relaxation, 3 runs (spin-polarised): from 10 s (24 atoms, 108 k-points, 2 steps) to 31 s (48 atoms, 24 k-points, 8 steps) on 16 vCPUs, summing to 62 s.", "r²SCAN relaxation, 3 runs (spin-polarised): from 19 s (24 atoms, 50 k-points, 7 steps) to 39 s (48 atoms, 24 k-points, 8 steps) on 4 vCPUs, summing to 83 s.", "r²SCAN relaxation, 2 runs (24 atoms, 108 k-points, spin-polarised): 4 s (6 steps) and 5 s (8 steps) on one H100 GPU.", "r²SCAN single point with band energies (48 atoms, 96 k-points, bands at 46 k-points, spin-polarised): 5 s on one H100 GPU.", "r²SCAN single point with band energies (48 atoms, 96 k-points, bands at 12 k-points, spin-polarised): 17 s on 16 vCPUs (AMD EPYC).", "Together these used 2.4 vCPU-hours and 27 s of an H100."]}}